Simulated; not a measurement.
{"step": "AlH3(N(CH3)3)* → AlH2(N(CH3)3)* + H*", "face": "RuAl(100)", "about": "Part of a network of reactions for the thermal atomic layer deposition of RuAl on itself. The slab was cut from the crystal at rev-vdW-DF2's lattice (a = 2.993 Å), and is 8.8 Å thick, with its lowest 57% of atoms held and Al outermost. In rev-vdW-DF2 it had the lowest surface energy of 8 endings of 5 low-index faces that aren't polar, each in its smallest cell, at chemical potentials midway between those of the film's equilibria with its two neighbouring solids. In rev-vdW-DF2's tests of this slab with Cl, CO and an adatom, a finer k-mesh than the energies' moved an energy of adsorption by up to 0.02 eV (0.9%), a wider cell (where the site was the same) by 0.02 eV (0.9%), and more held layers by 0.02 eV (1.2%), where the percentages are of those energies' mean size.", "method": "Plane-wave PAW DFT in our DFT code. rev-vdW-DF2 made the structures and vibrations, from starts that learned potentials proposed, and r²SCAN+rVV10, optB88-vdW and RPBE are single points on those structures. optB88-vdW is close kin to rev-vdW-DF2, so their agreement shows little, and RPBE has no dispersion, so it binds large fragments too weakly. A star marks what is adsorbed. Each fragment is alone in its cell on a clean face, where a film that grows is crowded and rough. Energies are electronic, with no zero-point energy unless they say so. The slab is Al48Ru36, with its lowest 48 atoms held, in a cell of 1.07 nm² by 27.5 Å, with a dipole correction. Its k-mesh is 2×2 shifted for structures and 3×3 for energies, which are extrapolated from a Gaussian smearing of 0.2 eV. Each energy had a search for lower electronic states. rev-vdW-DF2's also tested for a magnet, and the other methods have spin only where it found one. Wavenumbers are with the slab held still, so by the reduced mass the stretch of a bond to one of its atoms is too low, by up to about half where that atom is much the lighter. Reactants and products are each at their lowest found, and apart, from runs that aren't among those timed here. For a metal complex that any cycle doses, a whole silane, H2, O2, O3 and N2O, that is only among the forms in which it lands from the gas. Free molecules and solids were relaxed in rev-vdW-DF2 too, in cells and meshes of their own, and each method has one cutoff for them and the slab. Atoms count as bonded within 1.22 times the sum of their covalent radii plus 0.1 Å, and hollows of different stacking aren't told apart.", "search": "The learned potential PET-MAD began 18 scans and 40 guesses with the bonds half made, and refined the lowest, which it also tried at 24 other places. Another learned potential climbed from 32 copies of the lowest tops. DFT tried 2 of the lowest paths, and a lower one may exist. Moves between sites and conformers are taken to be faster than the step. One calculator jumped between all these structures, which is the likely cause of any warning on its trajectory's energy.", "known_errors": ["Against 15 barriers of small molecules on Ru, Rh, Ir and NiAl, derived from measurements (three are those of functionals that match molecular beams, one of them RPBE), the mean absolute error was 0.41 eV (46% of the mean size) in rev-vdW-DF2, 0.50 (55%) in r²SCAN+rVV10, 0.35 (39%) in optB88-vdW and 0.16 (18%) in RPBE. On average rev-vdW-DF2 put the 7 from the gas 0.56 eV (77%) too low, the 5 splittings on the surface 0.29 eV (31%) too low and the 3 recombinations 0.28 eV (22%) too high. In rev-vdW-DF2, 29 differences between them of over 0.2 eV (0.87 on average) were 58% off, and 86% had the right sign. So rev-vdW-DF2 missed our pass mark (0.2 eV and 25%, with differences under 50% off and 85% right in sign). RPBE met it. Trends between faces are barely tested. No measured case had a halogen, a precursor or a large ligand, or was on Mo or a silicide.", "In all 26 whole reactions that were checked against tabulated enthalpies (of metal halides, carbonyls and RuO₄), all four methods put the way from the gaseous precursor to the film too far uphill, by a mean 1.6 to 1.9 eV a molecule (47% to 57% of the mean size). Their spread doesn't show this error, and how it's shared among the steps is unknown.", "A random 162 steps were searched again on PET-MAD alone, about three times as hard and from another seed. In rev-vdW-DF2 its top was over 0.1 eV lower (about 14% of a typical barrier) in 24, and that much higher in 11. Only 10 of the lower ones were converged saddles that lead to the products, and those were at most 0.5 eV lower.", "As a test of the program alone, VASP made r²SCAN+rVV10 single points on the same structures for 1099 steps of smaller fragments without spin. Its barriers differed from our DFT code's by a mean 0.004 eV (0.6% of their mean size), and by at most 0.03."], "outcome": "The top is a saddle that was converged on DFT's forces, with a negative curvature along its mode. DFT relaxations from its two sides gave the structures before and after it. Those could stop at 0.05 eV/Å, so either may be a shelf and no true minimum.", "top_above_the_reactants_eV": {"rev-vdW-DF2": 0.88, "r²SCAN+rVV10": 1.01, "optB88-vdW": 0.86, "RPBE": 0.84, "range": "0.17 eV, 19% of their mean size (0.15 eV without RPBE)"}, "top_above_the_free_molecule_eV": {"rev-vdW-DF2": -1.23, "r²SCAN+rVV10": -1.32, "optB88-vdW": -1.21, "RPBE": -0.44, "range": "0.88 eV, 84% of their mean size (0.11 eV without RPBE)", "signs": "agree"}, "reaction_energy_eV": {"rev-vdW-DF2": 0.66, "r²SCAN+rVV10": 0.79, "optB88-vdW": 0.63, "RPBE": 0.59, "range": "0.20 eV, 30% of their mean size (0.16 eV without RPBE)", "signs": "agree"}, "rates": {"about": "By transition-state theory, at kT/h over the highest in free energy of the top and the two sides, with no tunnelling, diffusion or count of equivalent paths. Where two fragments meet, a constant is per site, and is to be multiplied by both coverages. The adsorbate's atoms vibrate harmonically on a rigid slab, with imaginary modes and those under 50 cm⁻¹ raised to that, which understates the entropy of what is loosely bound.", "°C": [200, 300, 400], "forward": {"rev-vdW-DF2_zero_point_change_to_the_top_eV": -0.1, "rev-vdW-DF2_prefactor_over_the_top_at_300_°C_per_s": "1.0e+13", "log10_rate_constant_per_s": {"rev-vdW-DF2": [4.6, 6.1, 7.2], "r²SCAN+rVV10": [3.2, 5.0, 6.2], "optB88-vdW": [4.7, 6.3, 7.3], "RPBE": [5.0, 6.5, 7.5], "range": [1.8, 1.5, 1.3], "range_without_RPBE": [1.5, 1.3, 1.1]}}, "backward": {"rev-vdW-DF2_zero_point_change_to_the_top_eV": -0.05, "rev-vdW-DF2_prefactor_over_the_top_at_300_°C_per_s": "4.7e+12", "log10_rate_constant_per_s": {"rev-vdW-DF2": [10.8, 11.2, 11.4], "r²SCAN+rVV10": [10.8, 11.2, 11.4], "optB88-vdW": [10.6, 11.0, 11.3], "RPBE": [10.5, 10.9, 11.2], "range": [0.3, 0.3, 0.2], "range_without_RPBE": [0.2, 0.2, 0.1]}}, "from_the_gas": {"about": "Of an ideal gas that is trapped at every collision, and then either leaves or takes this step, on 15 sites a nm².", "collisions_per_site_and_s_at_10_Pa": [8600.0, 7800.0, 7200.0], "log10_chance_per_collision": {"rev-vdW-DF2": [0.0, 0.0, 0.0], "r²SCAN+rVV10": [0.0, 0.0, 0.0], "optB88-vdW": [0.0, 0.0, 0.0], "RPBE": [-0.6, -1.2, -1.7], "range": [0.6, 1.2, 1.7], "range_without_RPBE": [0.0, 0.0, 0.0]}}}, "in_rev-vdW-DF2": {"apart": {"AlH3(N(CH3)3)*": "Al to 4 Al and 1 Ru; H to 1 Al (×3)", "AlH2(N(CH3)3)*": "Al to 4 Al and 1 Ru; H to 1 Al (×2)", "H*": "H to 1 Al"}, "along_the_path": {"before": {"eV_against_the_top_on_the_structures_mesh": -0.88, "parting_Al1–H15_Å": 1.81, "bonded": "Al to 4 Al and 1 Ru; H to 1 Al (×3)"}, "top": {"eV_against_the_top_on_the_structures_mesh": 0.0, "parting_Al1–H15_Å": 3.76, "bonded": "Al to 4 Al and 1 Ru; H to 2 Al; H to 1 Al (×2)"}, "after": {"eV_against_the_top_on_the_structures_mesh": -0.39, "parting_Al1–H15_Å": 4.96, "bonded": "Al to 4 Al and 1 Ru; H to 1 Al (×3)"}}, "at_the_top": {"bonds_to_the_slab_Å": {"Al1–Ru(s)": [2.46], "Al1–Al(s)": [2.56, 2.58, 2.95, 2.98], "H15–Al(s)": [1.85, 2.02], "H16–Al(s)": [1.86], "H17–Al(s)": [1.84]}, "own_bonds_Å": {"Al1–N6": 2.07, "C2–N6": 1.49, "N6–C7": 1.49, "N6–C11": 1.49, "Al1–H16": 1.73, "Al1–H17": 1.74}, "bader_charge_e": -0.64, "bader_charges_e": {"Al1": 1.92, "C2": 0.26, "N6": -1.13, "C7": 0.29, "C11": 0.27}, "work_function_eV": {"clean": 3.36, "with_it": 2.25}, "d_band_centre_of_the_bonded_atoms_when_clean_eV": -1.24, "largest_move_of_a_slab_atom_Å": 0.43, "wavenumbers_cm-1": "232i 47 68 79 136 164 179 242 269 290 296 306 376 411 415 502 587 649 678 795 970 979 1008 1036 1079 1082 1085 1144 1215 1224 1229 1325 1344 1387 1390 1422 1428 1429 1432 1451 1453 1460 2910 2920 2928 2983 2997 3007 3015 3037 3050", "structure_Å": "Al1 0.00 0.00 1.61; C2 1.83 1.35 3.48; H3 2.57 0.60 3.16; H4 1.84 2.20 2.78; H5 2.08 1.70 4.49; N6 0.47 0.74 3.48; C7 0.43 -0.38 4.46; H8 0.63 0.01 5.48; H9 -0.57 -0.84 4.43; H10 1.18 -1.13 4.19; C11 -0.53 1.77 3.87; H12 -0.32 2.12 4.90; H13 -1.54 1.34 3.83; H14 -0.46 2.62 3.18; H15 0.69 3.69 1.53; H16 -1.68 -0.24 1.96; H17 0.51 -1.63 1.93; Ru(s) 0.18 0.27 -0.84; Al(s) -0.18 2.54 0.12; Al(s) 2.40 0.70 -0.01; Al(s) -2.08 -0.23 0.14; Al(s) 0.64 -2.01 0.13; Al(s) 1.37 4.69 0.13"}}, "run_times": ["a search for a fragment's poses with the learned potential PET-MAD (101 atoms): 1,274 s on 16 vCPUs (AMD EPYC).", "a search for a step's saddles with the learned potential PET-MAD (101 atoms): 1,326 s on 16 vCPUs (AMD EPYC).", "rev-vdW-DF2 search for a saddle and its ends in our DFT code, with the learned potential PET-MAD choosing the steps (101 atoms): 978 s on 16 vCPUs (AMD EPYC).", "rev-vdW-DF2 relaxation of a slab in our DFT code (84 atoms): 28 s on 16 vCPUs (AMD EPYC).", "rev-vdW-DF2 single point on a slab in our DFT code, with a search for lower electronic states, 3 runs (84 to 101 atoms): 16 to 284 s each on 16 vCPUs (AMD EPYC).", "r²SCAN+rVV10 single point on a slab in our DFT code, with a search for lower electronic states, 2 runs (84 to 101 atoms): 105 to 156 s each on 16 vCPUs (AMD EPYC).", "optB88-vdW single point on a slab in our DFT code, with a search for lower electronic states, 2 runs (84 to 101 atoms): 30 to 57 s each on 16 vCPUs (AMD EPYC).", "RPBE single point on a slab in our DFT code, with a search for lower electronic states, 2 runs (84 to 101 atoms): 25 to 43 s each on 16 vCPUs (AMD EPYC).", "searches for saddles and their ends with a learned potential, and not DFT (101 atoms): 27 s on one shared H100.", "rev-vdW-DF2 force constants of an adsorbate by finite differences in our DFT code, 3 runs (101 atoms): 411 to 653 s each on 16 vCPUs (AMD EPYC)."]}